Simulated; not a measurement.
{"formula": "Rb2CeCl4F2", "space_group": "C2/m", "property": "Bader charges", "method": {"name": "r²SCAN+rVV10, with Bader's analysis of the density", "program": "our DFT code", "known_error": "In our tests on over 100 crystals, our DFT code's and VASP's mean charges of an element differed by 0.01 e in the median, and by about 0.3 e at most, in perchlorates, where our DFT code's match a calculation with all the electrons."}, "notes": ["A Bader charge is not an oxidation state: in a salt it's usually smaller, and in an alloy it also counts how the atoms share the space.", "Our own script averages the atoms' charges, and gives any maximum of the density on a bond between two like atoms of a non-metal or metalloid to those atoms.", "The remaining notes are on the crystal's structure and ground state.", "The gap of a halide in r²SCAN+rVV10 is typically 25 to 35% too narrow, by our tests."], "structure": {"cell": {"a": 11.466, "b": 7.486, "c": 5.593, "beta": 100.19}, "sites": [["Rb", "4i", 0.3352, 0, 0.6823], ["Ce", "2a", 0, 0, 0], ["Cl", "8j", 0.1053, 0.2587, 0.7904], ["F", "4i", 0.1437, 0, 0.2879]], "relaxed_in": "r²SCAN+rVV10", "starting_structure": "a calculated one from the Alexandria database"}, "values": {"mean_charges_e": {"Rb": 0.89, "Ce": 2.37, "Cl": -0.69, "F": -0.69}, "mean_basin_volumes_Å3": {"Rb": 27.3, "Ce": 16.9, "Cl": 32.3, "F": 17.8}}, "ground_state": {"method": "r²SCAN+rVV10", "program": "our DFT code", "energy_above_hull_meV_per_atom": 21, "magnetic_order": "none"}, "run_times": {"this_property": ["Our DFT code, r²SCAN+rVV10 single point with Bader charges (9 atoms, 192 k-points): 29 s on 16 vCPUs (Intel Xeon)."]}}